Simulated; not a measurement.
{"formula": "Y2CoRh", "space_group": "Amm2", "property": "orbital make-up of the electronic states", "method": {"name": "r²SCAN, with Löwdin's projections of the states", "program": "our DFT code", "known_error": "In our tests on 61 crystals, our DFT code and VASP agreed within 0.05 eV on a centre and 1 point on a share nine times in ten, but another choice of orbitals often changes a share by 10 to 60% of itself, and typically moves a centre by 0.1 eV, or by 0.3 for an early metal's d and 0.7 for a metal's p."}, "notes": ["Our DFT code projects the states on free atoms' orbitals, made orthogonal by Löwdin's method, and our own script averages over energy, so counts and shares are approximate.", "A shell's centre is the mean energy of the middle 80% of its filled states, over all its element's atoms, and its marks are the means around their 10% and 90% points. Its count includes its share of the bonds, so a formally empty shell has one too.", "Energies are from the Fermi level, and states are counted down to −12 eV, or −17 for Y 4d. A shell may have gaps between its marks, so its centre is a mean and needn't be a level. Weight in a distant band can pull a mark far out, and the centre too.", "Densities of states are of both spins, and are converged to about 5%, except beside narrow peaks and in dips. Those at the Fermi level are averaged over about 0.1 eV, so beside a steep edge they take in its tail.", "The rest of the states lies in shells that aren't named, such as most elements' outer s, or in no orbital, as between the atoms. Most metals' empty p shells aren't projected on, so their neighbours' counts and shares take in part of that weight.", "The d shell of Y is wide enough to take in part of the neighbours' states, so its weight in the filled states and at the Fermi level can be too high.", "The remaining notes are on the crystal's structure and ground state.", "r²SCAN puts the magnetic metals Cr, Fe and Co too low in energy beside many of their compounds, so one that has been made can seem unstable, most of all where that element is among its competing phases.", "r²SCAN can give a metal moments that are too large, or that the real one lacks, and can choose the wrong order."], "caution": "The crystal's structure or ground state is in some doubt; see the notes after the results.", "values": {"filled_shells": {"Y 4d": {"electrons_per_atom": 2.0, "centre_eV": -1.96, "lower_mark_eV": -3.6, "upper_mark_eV": -0.4}, "Co 3d": {"electrons_per_atom": 7.8, "centre_eV": -2.08, "lower_mark_eV": -3.4, "upper_mark_eV": -0.7}, "Rh 4d": {"electrons_per_atom": 8.5, "centre_eV": -2.46, "lower_mark_eV": -3.5, "upper_mark_eV": -1.1}}, "states_at_the_fermi_level_per_eV_per_atom": 0.35, "mean_states_per_eV_per_atom_in_ranges_from_the_fermi_level": {"−1.5 to 0 eV": 1.13, "−0.3 to 0 eV": 0.5, "0 to 0.3 eV": 0.45, "0 to 1.5 eV": 0.91}, "shares_at_the_fermi_level_percent": {"Y 4d": 46, "Co 3d": 17, "Rh 4d": 10, "the rest": 27}, "states_at_the_fermi_level_per_eV_per_atom_of_its_element": {"Y 4d": 0.32, "Co 3d": 0.24, "Rh 4d": 0.15}}, "structure": {"cell": {"a": 3.967, "b": 3.913, "c": 10.945}, "sites": [["Y", "2a", 0, 0, 0], ["Y", "2b", 0.5, 0, 0.2851], ["Co", "2a", 0, 0, 0.7086], ["Rh", "2b", 0.5, 0, 0.5647]], "relaxed_in": "r²SCAN", "starting_structure": "a calculated one from the Alexandria database"}, "ground_state": {"method": "r²SCAN", "program": "our DFT code", "energy_above_hull_meV_per_atom": 108, "magnetic_order": "antiferromagnetic"}, "notes_on_the_results": {"notes": ["Within 1.5 eV of the Fermi level the density of states, per eV and atom and averaged over about 0.1 eV, is highest (1.85) at −1.05 eV. Within 1.5 eV of the Fermi level it is lowest (0.33) at −0.05 eV.", "The remaining notes are on the crystal's structure and ground state.", "Another structure of this formula, one built by analogy in space group Fm-3m, lies 61 meV per atom below the crystal."]}, "run_times": {"this_property": ["Our DFT code, r²SCAN single point with density of states (8 atoms, 324 k-points, 1,734-point k-mesh for the density of states, spin-polarised): 71 s on 16 vCPUs (Intel Xeon)."]}}